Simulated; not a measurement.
{"formula": "Cu2InGaO4", "space_group": "P-3m1", "property": "point defect", "of": {"defect": "Mg on In's site"}, "method": {"name": "r²SCAN supercell at one k-point, searched from several starting structures in PBEsol, relaxed in VASP, given its energies by single points in our DFT code, corrected for its size, and set against HSE06's band edges", "program": "VASP 6.6.1 for the supercells' structures, with our DFT code for their energies, our DFT code for the band edges and the permittivity, and pydefect 0.10.1 for the correction", "known_error": "Twenty-four acceptors' levels were 0.26 eV from measured ones on average, and mostly too deep, and localised holes were up to 0.8 eV too deep; formation energies were 0.5 eV off for Schottky and Frenkel pairs, nearly all in halides, and a like calculation of neutral oxygen vacancies was 0.8 eV off. All those tests but the oxygen vacancies' had VASP's energies for the supercells, and not our DFT code's. The cells weren't relaxed again in our DFT code, which would usually change the energies only slightly."}, "notes": ["Charges from +1 to −1 were calculated, in a supercell of 96 atoms whose images lie 10.9 Å apart. There, at one mean-value k-point, away from Γ, VASP relaxed eight defect structures with PBEsol, and then, with r²SCAN, the best at each charge that the defect held. A relaxation stops, often at its first step in the second functional, once it is predicted to gain under 4 meV more in the first or 8 meV in the second, and that gain is counted. One that runs out of steps may have up to 50 meV left. The size correction (after Kumagai and Oba) uses a static permittivity of 6.7 to 11.0 by axis.", "Only the nearest neighbours are listed, so longer bonds may be left out.", "The remaining notes are on the crystal's structure and ground state.", "r²SCAN binds monovalent Cu in oxides too weakly against divalent Cu and the metal, by about 0.1 eV for each Cu atom in our test against measurement. So it makes Cu₂O unstable against CuO and Cu, though the real one is stable.", "r²SCAN puts Cu's and Ag's filled d levels too high, so such a compound's gap is typically 0.8 to 1.5 eV too narrow, and can close."], "caution": "Some of these results are doubtful; see the notes after them.", "values": {"host_band_gap_eV": 1.86, "stable_charges": [0, -1], "further_charges_may_be_stable": true, "transition_levels": [{"charges": "0/-1", "above_valence_band_eV": 0.5, "below_conduction_band_eV": 1.36, "kind": "hole localised at the defect"}], "formation_energy_with_fermi_level_at_valence_band_top_eV": {"0": 0.36, "-1": 0.87}, "formation_energy_with_fermi_level_in_mid_gap_eV": -0.07, "growth_for_these_energies": {"favours_the_defect": "most", "chemical_potentials_from_elements_at_0_K_eV": {"Mg": -4.67, "In": -2.31}, "in_equilibrium_with": ["the phases into which the crystal would decompose, in its place", "elemental Cu", "solid CuO from the Materials Project", "solid In₂O₃ from the Materials Project", "solid CuGaO₂ from the Materials Project", "solid MgGa₂O₄ from OQMD"]}, "unpaired_electrons": {"0": 1, "-1": 0}}, "structure": {"cell": {"a": 3.132, "c": 11.548}, "sites": [["Cu", "2d", "1/3", "2/3", 0.2584], ["In", "1a", 0, 0, 0], ["Ga", "1b", 0, 0, 0.5], ["O", "2d", "1/3", "2/3", 0.0992], ["O", "2d", "1/3", "2/3", 0.4177]], "relaxed_in": "r²SCAN", "starting_structure": "a calculated one from the Open Quantum Materials Database"}, "ground_state": {"method": "r²SCAN", "program": "our DFT code", "energy_above_hull_meV_per_atom": 66, "magnetic_order": "none"}, "notes_on_the_results": {"notes": ["Aligned by the mean electrostatic potential, HSE06's valence-band top lies 0.80 eV below r²SCAN's, and its conduction-band bottom 0.24 eV above r²SCAN's, whose gap is 0.83 eV with the supercell's settings. Unless it is said below, a deep level stays put while those edges move, so its depth changes by that edge's shift.", "The formation energies and levels are from single points in our DFT code with r²SCAN, at the same k-point, on the structures that VASP relaxed: the perfect cell's and the defect's at a charge of −1, and also as the trapped hole distorts it. The elements' energies are our DFT code's too, as the chemical potentials are. The structures, the spins, the orbitals that decide which states count and the relaxation that follows a capture are VASP's. So are r²SCAN's own gap and band edges above.", "At the level (0/−1) the hole is localised on and around one Cu (one with 2 O neighbours). Its energy is taken from the orbital that it empties, in the distorted cell with that orbital filled, since r²SCAN would spread it out, and moves with the valence-band top from r²SCAN to HSE06. In our tests holes that spread this far over their neighbours came out 0.2 to 0.3 eV too deep in a cell of the usual size. It isn't known whether the defect can turn positive, since no starting structure put a second hole into the first one's distortion.", "At a charge of −1, it has 6 O at 2.06 Å, where In had 6 O at 2.14 Å. At a charge of 0 the defect has the localised hole. 25% of its orbital is on one Cu, with 38% in all on three more Cu, up to 5.3 Å away. The first Cu's 2 bonds to O, of 1.83 to 1.86 Å, shorten by 0.01 Å.", "These energies put the crystal 66 meV per atom above its competing phases of other formulas, so it is taken as level with them, which narrows the chemical potentials' range or fixes them.", "The following capture's numbers are only for information, and aren't settled, since the carrier is loosely trapped, and in GaN such a one's emission came out 0.8 eV too low. At a charge of 0 the defect can capture an electron from the conduction-band bottom, which frees 1.36 eV. The atoms then move, by 0.9 amu^½ Å in mass-weighted distance, and give 0.18 eV to phonons, so the emission peaks at 1.18 eV. Of that relaxation, 0.12 eV is the correction for the cell's size, mostly for the ions' polarisation beyond it. The motion and its forces are only those within the cell. They relax too little within the cell for the phonons' energy to be told from noise, but by a classical estimate the band is 0.23 eV wide at half its height at 300 K. As it came, that energy is 70 meV, for a Huang–Rhys factor of 2.5, which is only for information. The two states' parabolas cross 2.0 eV up, which is the classical barrier to capture without light. Any error in HSE06's gap passes into these energies.", "Whether the perfect crystal traps a hole as deeply isn't known.", "O₂ is taken as no richer than at 1000 K and 1 bar, and all else is at 0 K. With the Fermi level less than 1.00 eV below the conduction-band bottom its energy is below zero, so it would form until it had pushed the Fermi level back. No growth is in equilibrium with so unstable a crystal. Its own atoms' chemical potentials are on average 0.07 eV higher than those that are used, and one element's may be many times that, which would shift the formation energies, but not the levels."]}, "run_times": {"this_property": ["Our DFT code, r²SCAN single point, 4 runs: from 7 s (8 atoms, 144 k-points) to 1.7 min (96 atoms, 1 k-point, charged cell) on 4 vCPUs (Intel Xeon), summing to 4.1 min.", "Our DFT code, HSE06 single point with band energies (8 atoms, 225 k-points, bands at 3 k-points): 48 s on 16 vCPUs (AMD EPYC).", "Our DFT code, r²SCAN single point with band energies (8 atoms, 225 k-points, bands at 4 k-points): 7 s on 4 vCPUs (AMD EPYC).", "Our DFT code, r²SCAN DFPT Γ-point phonons, permittivity and Born charges with their ground state (8 atoms, 225 k-points, further k-points of its own for the field's response): 33 s on 16 vCPUs (AMD EPYC).", "pydefect, finite-size charge corrections, 14 runs: 2 to 4 s each on 4 vCPUs, summing to 38 s.", "Our DFT code, r²SCAN single point with band energies (8 atoms, 225 k-points, bands at 22 k-points): 15 s on 4 vCPUs (Intel Xeon).", "Its runs, timed or not, include those on the perfect crystal, and any on an element, but not those behind its hull of competing phases."]}}